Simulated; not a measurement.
{"film": "amorphous In–Zn oxide (In:Zn = 2:1)", "defect": "one H in an oxygen vacancy", "method": "Plane-wave PAW DFT in VASP 6.6.1, with the potentials In_d, Ga_d_GW, Zn, O and H, at 450 eV, in a periodic amorphous cell of about 72 metal atoms, made self-consistent at the one k-point (¼, ¼, ¼). Each run begins with a rough one in PBEsol, which in a charged cell gives a BRMIX warning, as it starts from neutral atoms. Every run is a single point at a structure that r²SCAN relaxed in our DFT code, in a cell that a learned potential had quenched. A defect's structure is a minimum from a search about one site. It needn't be the lowest there, nor its charge the stable one. The cell has one defect for about 100 O, and a uniform background cancels any charge. Its O are matched to the perfect film's by the least movement, which also names any vacant site, and a distance from the defect is from the nearest of that site and its H. r²SCAN and LAK are meta-GGAs, and HSE06 is a screened hybrid. A quadrupole coupling, as NMR sees it, is C_Q = eQV_zz/h, where V_zz is the largest principal value in size of the electric field gradient at the nucleus, with the atoms at rest and no spin. η is that tensor's asymmetry, from 0 to 1, and near 1 the sign of C_Q means little. Q is 2.85783 for ²H, −25.58 for ¹⁷O, 772 for ¹¹⁵In, 107 for ⁷¹Ga and 122 for ⁶⁷Zn, in mb (Pyykkö, Mol. Phys. 116, 1328, 2018), the last good to 8%. The cores are frozen, so their polarisation is left out. The atoms described are any H, any hydroxyl's O, the nearest metal to any H on metal and, where electrons are trapped, the nearby metal or pair of metals whose spheres gain most s electrons in r²SCAN. Beside an H, those must also match the metals that hold the electrons in our DFT code. If that leaves no O or no metal, the most changed one is added, which is that within 4 Å whose 1s level the defect moves most, up or down. In, Ga and Zn count as bonded to O within 2.65, 2.35 and 2.5 Å, and to H within 2.45, 2.2 and 2.25, and H to O within 1.3.", "film's_making": "The film is modelled by 8 cubic, periodic and stoichiometric cells of 168 atoms, with no surface and no hydrogen of their own. A learned potential cooled each from a melt, at 30 K/ps from 1,900 to 700 K, at no pressure. Most compositions were cooled more slowly, but those like this one then tend to crystallise. r²SCAN relaxed the cells to zero pressure, though a cube keeps a shear stress of about 1 GPa, and aged them: it put a vacancy (neutral, and +2) or a proton at each O, or a hydride beside each metal atom, relaxed, undid that and relaxed again, and kept any form that was over 0.04 eV lower with no O–O or metal–metal bond. A wider search can still find lower ones. A sputtered or ALD film isn't made so, and its structure may differ.", "known_errors": "Against PySCF's r²SCAN with all electrons in 11 small molecules, the gradients at In, Ga and Zn were on average 10 to 12% too small with the usual potentials, and 2 to 4% with semicore ones, which free the next s and p shells. With either they were about 4% too small at O, and 3% too large at H. In four cells of amorphous InGaZnO₄, semicore potentials raised In's by 10%, Ga's by 9% and Zn's by 4%. No value here is corrected for that. In five defects' cells with the usual potentials, a cutoff of 600 eV or four k-points moved an element's in r²SCAN by under 1% on average. No larger cell was tried, and no second code has repeated a film.", "lab_check": "Against seven measured couplings of Zn, Ga and O in crystalline oxides and hydroxides, r²SCAN's median miss was 20%, which misses our bar of 15%, LAK's 20% and HSE06's 18%. r²SCAN's were 20 to 26% too small at three Ga, 43% at the one Zn, and up to 17% too large at three O. With semicore potentials, which we tried afterwards, its median miss was 18%. We found none at In or H, or in a film.", "series": "Quadrupole couplings: single H atoms in oxygen vacancies in amorphous In–Zn oxide (In:Zn = 2:1)", "cell": {"name": "cell 4, site 82", "atoms_with_no_defect": "In48 Zn24 O96", "side_Å": 13.02, "film's_density_g/cm³": 6.48}, "charge": "−1", "hydrogen_is": "H on metal", "metals_about_the_vacant_site_in_the_perfect_film": "In2Zn2", "atoms_within_4_Å_of_the_defect_or_described_below,_by_their_numbers_in_this_cell,_xyz_in_Å": "the vacant site: 1.22 1.90 -3.80; H 167: 0.00 0.00 0.00; Zn 59: 0.07 1.56 0.57; In 20: 0.08 1.36 -5.06; In 12: -1.64 -0.82 0.29; In 9: 3.16 1.35 -4.04; Zn 56: -0.52 1.84 -2.41; O 150: 0.46 0.15 -2.31; O 98: 2.23 -0.08 0.94; O 139: -1.91 1.36 0.88; In 31: 2.23 -0.29 -1.26; O 161: -0.23 -1.91 1.73; O 157: 3.16 1.72 -1.86; O 129: -1.25 -2.39 -1.11; O 133: 0.36 2.82 -0.89; In 7: 0.95 -0.27 2.91; O 96: 0.96 1.86 2.26; Zn 53: 2.27 3.28 -1.11; O 125: -1.68 0.55 -3.70; O 163: -1.61 3.33 -3.13; O 119: 0.12 2.91 6.33; O 120: 3.23 -0.62 -3.20; In 18: -1.14 -1.28 -2.89; O 74: 1.74 -2.46 -1.60; O 162: 2.56 3.82 -6.41; O 121: -3.36 -0.60 -0.99; O 80: 3.88 1.07 -6.05; O 117: -0.05 -0.27 -6.35; In 29: 0.65 4.79 -5.92; O 108: -2.95 -0.94 1.98; O 130: -1.01 -0.14 3.70; Zn 52: 3.19 -1.74 1.53; O 72: 0.45 5.77 -4.08", "about_this_form": ["This form is a minimum in r²SCAN, but not in HSE06. Relaxing it in HSE06 in our DFT code led to another structure, with a move of 0.8 Å and a formation energy about 0.2 eV lower. All values here, HSE06's included, are at r²SCAN's structure.", "In r²SCAN this form's highest filled level lies over the conduction edge or within 0.3 eV of it, so in a larger cell the band may take its electrons.", "Its H is bonded as at charge +1, and metals nearby trap the two further electrons. Except in Ga-rich films with no In, such forms nearly always lie over their site's form at +1 in HSE06, even with the Fermi level at the conduction edge."], "nuclei": [{"nucleus": "²H of atom 167", "is": "an H on metal", "neighbours_(and_how_many_O_each_metal_has)": "Zn at 1.66 Å (3 O), In at 1.85 Å (5 O); nearest O at 2.36 and 2.42 Å", "C_Q_MHz": {"r²SCAN": 0.051, "LAK": 0.052, "HSE06": 0.053}, "η": {"r²SCAN": 0.89, "LAK": 0.89, "HSE06": 0.88}}, {"nucleus": "¹⁷O of atom 150", "is": "the most changed O within 4 Å", "neighbours_(and_how_many_O_each_metal_has)": "Zn at 1.96 Å (4 O), In at 2.10 Å (6 O), In at 2.22 Å (5 O)", "from_the_defect_Å": 2.36, "in_the_perfect_film": "Zn at 2.07 Å (4 O), Zn at 2.10 Å (5 O), In at 2.17 Å (6 O), In at 2.32 Å (6 O)", "moved_from_there_Å": 1.25, "in_the_perfect_film_in_r²SCAN": {"C_Q_MHz": -2.21, "η": 0.64}, "C_Q_MHz": {"r²SCAN": 4.82, "LAK": 4.52, "HSE06": 5.03}, "η": {"r²SCAN": 0.51, "LAK": 0.49, "HSE06": 0.55}}, {"nucleus": "⁶⁷Zn of atom 59", "is": "the nearest metal to an H on metal", "neighbours": "O at 1.94, 1.95 and 2.01 Å; H at 1.66 Å; nearest metal In at 2.94 Å", "from_the_defect_Å": 1.66, "in_the_perfect_film": "O at 1.95, 1.96, 2.01 and 2.07 Å; nearest metal Zn at 2.89 Å", "moved_from_there_Å": 0.2, "in_the_perfect_film_in_r²SCAN": {"C_Q_MHz": 21.2, "η": 0.82}, "C_Q_MHz": {"r²SCAN": 16.4, "LAK": 16.8, "HSE06": 16.8}, "η": {"r²SCAN": 0.36, "LAK": 0.35, "HSE06": 0.35}}, {"nucleus": "¹¹⁵In of atom 20", "is": "a metal with a share of the trapped electrons", "neighbours": "O at 2.08, 2.25, 2.36 and 2.49 Å; nearest metal Zn at 2.76 Å", "from_the_defect_Å": 1.8, "in_the_perfect_film": "O at 2.04, 2.07, 2.16, 2.21 and 2.24 Å; nearest metal Zn at 2.82 Å", "moved_from_there_Å": 0.33, "s_electrons_gained_in_r²SCAN": 0.14, "in_the_perfect_film_in_r²SCAN": {"C_Q_MHz": -235, "η": 0.96}, "C_Q_MHz": {"r²SCAN": -255, "LAK": -260, "HSE06": -273}, "η": {"r²SCAN": 0.62, "LAK": 0.56, "HSE06": 0.6}}, {"nucleus": "¹¹⁵In of atom 9", "is": "a metal with a share of the trapped electrons", "neighbours": "O at 2.14, 2.16, 2.21 and 2.26 Å; nearest metal In at 3.22 Å", "from_the_defect_Å": 2.03, "in_the_perfect_film": "O at 2.12, 2.15, 2.19, 2.21 and 2.22 Å; nearest metal In at 3.20 Å", "moved_from_there_Å": 0.23, "s_electrons_gained_in_r²SCAN": 0.09, "in_the_perfect_film_in_r²SCAN": {"C_Q_MHz": 247, "η": 0.47}, "C_Q_MHz": {"r²SCAN": 199, "LAK": 203, "HSE06": 216}, "η": {"r²SCAN": 0.81, "LAK": 0.68, "HSE06": 0.79}}], "other_atoms_within_4_Å": {"columns": "the atom (and its neighbours), its distance from the defect in Å, C_Q in MHz in the perfect film in r²SCAN, the same here in r²SCAN, LAK and HSE06, and η here in r²SCAN", "rows": ["In 12 (5 O and 1 H, was 6 O) 1.85 -187 158 157 165 0.79", "Zn 56 (4 O, was 5 O) 2.23 14.2 47.4 48.5 47.6 0.27", "O 98 (In3Zn) 2.42 3.07 3.92 3.86 4.06 0.47", "O 139 (In2Zn2) 2.50 -2.39 1.95 1.87 2.03 0.47", "In 31 (6 O) 2.58 -150 -124 -124 -133 0.70", "O 161 (In4) 2.59 -1.93 -1.31 -1.20 -1.41 0.75", "O 157 (In2Zn2) 2.74 1.53 -1.74 -1.73 -1.74 0.33", "O 129 (In3) 2.91 4.46 4.82 4.50 5.05 0.37", "O 133 (Zn4) 2.98 -1.09 -1.12 -1.12 -1.15 0.79", "In 7 (6 O) 3.07 84 112 110 118 0.20", "O 96 (In2Zn3) 3.08 1.84 1.85 1.75 -1.97 0.97", "Zn 53 (4 O) 3.19 11.0 8.3 8.5 8.5 0.35", "O 125 (In3Zn) 3.20 3.64 2.93 2.65 3.21 0.64", "O 163 (InZn2) 3.24 4.17 4.82 4.52 5.01 0.56", "O 119 (In4) 3.26 -1.83 -2.30 -2.28 -2.40 0.68", "O 120 (In4) 3.27 -1.46 1.54 1.45 1.61 0.10", "In 18 (5 O, was 4 O) 3.36 -287 -245 -243 -260 0.39", "O 74 (In4) 3.41 1.58 1.68 1.67 -1.77 0.95", "O 162 (In3) 3.50 5.12 4.92 4.66 5.21 0.21", "O 121 (In2Zn) 3.56 4.03 4.95 4.60 5.21 0.32", "O 80 (In2Zn) 3.58 3.91 3.54 3.22 3.71 0.42", "O 117 (In2Zn) 3.59 5.22 5.14 4.73 5.36 0.07", "In 29 (5 O) 3.64 234 -249 -246 -263 0.84", "O 108 (In4) 3.68 1.60 1.87 1.77 1.92 0.34", "O 130 (In4) 3.84 -2.56 -2.79 -2.58 -2.98 0.62", "Zn 52 (5 O) 3.94 -18.6 -19.7 -20.0 -20.6 0.11", "O 72 (In3) 3.96 3.65 4.21 3.79 4.53 0.10"]}, "run_times": ["r²SCAN ground state, with core levels and field gradients, in VASP, 2 runs (168 atoms): 532 to 707 s each on 16 vCPUs (AMD EPYC, Intel Xeon).", "LAK ground state, with core levels and field gradients, in VASP (168 atoms): 873 s on 16 vCPUs (Intel Xeon).", "HSE06 ground state, with core levels and field gradients, in VASP (168 atoms): 2,290 s on 16 vCPUs (Intel Xeon)."]}